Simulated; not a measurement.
{"formula": "VRu3", "space_group": "Pmm2", "property": "Mössbauer parameters", "of": {"nucleus": "99Ru"}, "method": {"name": "r²SCAN", "program": "dft", "known_error": "In our tests its isomer shifts missed 11 measured ones by 0.06 mm/s on average, of a range of 1.9."}, "notes": ["The parameters are for atoms at rest. Velocities are for the γ ray of 89.4 keV. The coupling is eQVzz, for the excited level's tabulated quadrupole moment Q of +231 mb (Stone, IAEA, INDC(NDS)-0833, 2021). A site's number counts its element's sites in the structure's order.", "The isomer shift is against Ru metal, from the density at the nucleus by a straight line that is fitted to the measured shifts of 11 sites. Four of those are complex ions, which we calculated in salts of our own choice. We haven't compared this nucleus's calculated couplings with measured ones."], "caution": "The crystal's structure or ground state is in some doubt; see the notes after the results.", "structure": {"cell": {"a": 2.755, "b": 4.239, "c": 4.603}, "sites": [["V", "1a", 0, 0, 0], ["Ru", "1b", 0, 0.5, 0.3576], ["Ru", "1c", 0.5, 0, 0.5092], ["Ru", "1d", 0.5, 0.5, 0.8724]], "relaxed_in": "r²SCAN", "starting_structure": "a calculated one from the Alexandria database"}, "values": {"sites": {"Ru1": {"isomer_shift_mm_per_s": 0.08, "quadrupole_coupling_mm_per_s": 0.19, "Vzz_1e21_V_per_m2": 2.42, "asymmetry": 0.73, "Vzz_axis": "along a (towards a neighbouring Ru)"}, "Ru2": {"isomer_shift_mm_per_s": 0.08, "quadrupole_coupling_mm_per_s": 0.13, "Vzz_1e21_V_per_m2": 1.63, "asymmetry": 0.59, "Vzz_axis": "along c"}, "Ru3": {"isomer_shift_mm_per_s": 0.08, "quadrupole_coupling_mm_per_s": 0.04, "Vzz_1e21_V_per_m2": 0.58, "asymmetry": 0.76, "Vzz_axis": "along c"}}, "mean_isomer_shift_mm_per_s": 0.08}, "ground_state": {"method": "r²SCAN", "program": "dft", "energy_above_hull_meV_per_atom": 90, "magnetic_order": "none"}, "notes_on_the_results": {"notes": ["By Löwdin's projections, Ru1's d orbitals hold 7.23 electrons, and dxy + dx²−y² − (dxz + dyz)/2 − dz² is +0.12, with z along the axis of Vzz; Ru2's d orbitals hold 7.27 electrons, and dxy + dx²−y² − (dxz + dyz)/2 − dz² is −0.14, with z along the axis of Vzz; Ru3's d orbitals hold 7.29 electrons, and dxy + dx²−y² − (dxz + dyz)/2 − dz² is +0.08, with z along the axis of Vzz. These counts move charge from anions to cations, so they compare only between sites with like neighbours, and to about 0.03 electron. A positive imbalance makes Vzz more positive, but uneven p orbitals, which aren't counted, often outweigh it.", "The remaining notes are on the crystal's structure and ground state.", "Another structure of this formula, one from the Materials Project in space group P6_3/mmc, lies 19 meV per atom below the crystal."]}, "run_times": {"this_property": ["r²SCAN single point with electric field gradients, 2 runs (4 atoms): 17 s (7,280 k-points) and 71 s (17,680 k-points) on 16 vCPUs (Intel Xeon).", "r²SCAN single point (4 atoms, 3,740 k-points): 85 s on 4 vCPUs (Intel Xeon).", "Together these used 29 vCPU-minutes."]}}